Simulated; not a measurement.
{"formula": "MgMn2(BO3)2", "space_group": "R-3", "property": "altermagnetism and spin splitting", "method": {"name": "r²SCAN+U (U = 1.7 eV on Mn)", "program": "dft", "known_error": "Its classing of a given order agreed with a second analysis for all 137 antiferromagnets in our tests, so it is as sure as the calculated order and structure."}, "notes": ["The remaining notes are on the crystal's structure and ground state.", "In our tests on oxides of divalent Mn or Ni, the gap in r²SCAN with a U was mostly too narrow, by up to 1.8 eV.", "r²SCAN+U can choose the wrong magnetic order, or give one to a crystal that really has none."], "caution": "The crystal's structure or ground state is in some doubt; see the notes after the results.", "structure": {"cell": {"a": 4.861, "c": 15.802}, "sites": [["Mg", "3a", 0, 0, 0], ["Mn", "6c", 0, 0, 0.1933], ["B", "6c", 0, 0, 0.4146], ["O", "18f", 0.0303, 0.4054, 0.2499]], "relaxed_in": "r²SCAN+U (U = 1.7 eV on Mn)", "starting_structure": "a calculated one from the Alexandria database"}, "values": {"is_altermagnet": false, "largest_spin_moment_within_a_sphere_μB": 4.16}, "ground_state": {"method": "r²SCAN+U", "program": "dft", "energy_above_hull_meV_per_atom": 8, "magnetic_order": "antiferromagnetic"}, "notes_on_the_results": {"notes": ["In the calculated order, spins are opposed in all of the Mn–Mn pairs at 2.93 Å. The real crystal's pattern can be another.", "It isn't an altermagnet, since an inversion takes one spin's atoms to the other's, which makes the two spins' bands the same at every k-point. None of the orders that were searched is one.", "The remaining notes are on the crystal's structure and ground state.", "The crystal's relaxation moved far from the starting structure.", "The crystal's relaxation began in space group P-1 with 11 atoms in the primitive cell, and ended within 0.03 Å of the higher symmetry of space group R-3."]}}